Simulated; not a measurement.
{"formula": "EuCoOS", "space_group": "P6_3mc", "property": "band gap", "method": {"name": "HSE06, without phonons or spin–orbit coupling", "program": "our DFT code", "known_error": "In our tests on three rock-salt chalcogenides of divalent europium, HSE06's gap was 1 to 1.5 eV narrower than the measured one, and we have no test on its other compounds."}, "notes": ["The least direct gap is taken within one spin.", "With divalent europium this gap depends on the code: VASP's is usually about 0.3 eV narrower than our DFT code's.", "HSE06's band edges were sought on its k-mesh, at points where the ground state's bands lie at or near their edges, and where its own levels pointed to a narrower gap. So a place that symmetry doesn't fix is usually taken from those bands, and is only rough.", "HSE06 can hold up moments and open a false gap in a compound that is really a metal, as many with one d electron or a mixed valence are.", "HSE06 with spin–orbit coupling isn't set up here for magnets.", "Coordinates of k are in the reciprocal axes of the conventional cell.", "The remaining notes are on the crystal's structure and ground state.", "r²SCAN can make the volume of a compound of divalent Eu 5% too small.", "r²SCAN can give a metal moments that are too large, or that the real one lacks, and can choose the wrong order."], "caution": "The crystal's structure or ground state is in some doubt; see the notes after the results.", "structure": {"cell": {"a": 3.851, "c": 10.724}, "sites": [["Eu", "2b", "1/3", "2/3", 0], ["Co", "2a", 0, 0, 0.2405], ["O", "2a", 0, 0, 0.0652], ["S", "2b", "1/3", "2/3", 0.3079]], "relaxed_in": "r²SCAN", "starting_structure": "a calculated one from the Open Quantum Materials Database"}, "values": {"band_gap_eV": 0.67, "gap_type": "indirect, but nearly direct", "valence_top_at": "near k = (0.29, 0.29, 0)", "conduction_bottom_at": "K", "least_direct_gap_eV": 0.68, "least_direct_gap_at": "K", "band_gap_with_spin_orbit_eV": null}, "ground_state": {"method": "r²SCAN", "program": "our DFT code", "energy_above_hull_meV_per_atom": 0, "band_gap_eV": 0.0, "magnetic_order": "ferrimagnetic"}, "notes_on_the_results": {"notes": ["At their nearest, the two edges' k-points lie 0.16 Å⁻¹ apart.", "Both edges belong to the majority spin.", "The structure was relaxed as a metal's, since r²SCAN leaves it no gap.", "The remaining notes are on the crystal's structure and ground state.", "r²SCAN puts europium's filled 4f states too high, which often closes a gap, and then makes its magnetic order unreliable. In that functional the crystal's electrons nearly fill whole bands, so the real one may well be a semiconductor."]}, "run_times": {"this_property": ["Our DFT code, HSE06 single point with band energies, 3 runs (8 atoms, 147 k-points, spin-polarised): from 2.6 min (bands at 3 k-points) to 4.8 min (bands at 9 k-points) on 16 vCPUs, summing to 12 min.", "Our DFT code, PBEsol+U single point (8 atoms, 32 k-points, spin-polarised): 10 s on 4 vCPUs (AMD EPYC).", "Our DFT code, PBEsol+U search for the lowest filling of the orbitals (8 atoms, 32 k-points, spin-polarised, light settings): 16 s on 4 vCPUs (AMD EPYC).", "Our DFT code, PBEsol+U single point (8 atoms, 32 k-points, spin-polarised): 7 s on 4 vCPUs (AMD EPYC).", "Together these used 3.2 vCPU-hours."]}}